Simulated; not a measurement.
{"material": "MgIn on SiGe(001)", "family": "metallic compounds on silicon and germanium", "design": {"semiconductor": "SiGe", "face": "(001)", "contact": "MgIn"}, "name": "MgIn on SiGe(001)", "semiconductor": "SiGe", "semiconductor_face": "(001)", "contact": "MgIn", "contact_structure": "relaxed from COD 1538230", "contact_space_group": "P4/mmm", "spin": "none, so any magnetic order is left out", "terminating_element": null, "segregated_element": null, "method": "Periodic cells of alternating semiconductor and contact, each with two interfaces and its own orientation of the contact, which takes the strain. The learned potential PET-MAD chose each cell's endings and arrangement. Our DFT code then relaxed all but the semiconductor's middle in r²SCAN (PAW, 480 eV). A barrier joins r²SCAN's Fermi level to the bulk's HSE06 band edges through the electrostatic potential in that middle, with spin–orbit coupling in the valence edge. It and the interface energy are means of the cell's two interfaces. The interface energy is against the bulk semiconductor and the strained contact, whose strain energy is the learned potential's, at the chemical potentials given, which are in the middle of any range that is left free, and against the pure element for any added atoms. That with no reservoir has each cell at the potentials that favour it least, of those that the two crystals allow. A relaxation has settled once its forces are under 0.12 eV/Å and the next step promises under 0.03 eV, or once they are under 0.35 eV/Å and two steps have gained under 0.03 eV.", "check_against_measurements": {"summary": "This method failed its comparison with measurements on such contacts. Against published barriers of 12 compound contacts on Si and Ge, half of them sputtered nitrides and most with one reading, it was 0.30 eV off (root mean square). The difference between two contacts was 0.36 eV off, which is worse than the 0.26 eV of predicting none, and had the right sign in only 7 of 18 pairs that differ by 0.2 eV or more. Three of the nitrides, including the worst miss, had an amorphous layer at the interface, which the calculation lacks, but it fails without them too. SiGe and interface energies are unchecked. So these values are this method's, and aren't known to be a real contact's.", "properties": {}}, "notes": ["every interface is clean and at 0 K; the search lets the outer 3 to 4 Å of each crystal mix, which for a reactive metal can take up most or all of the contact, as that may be only 11 Å thick", "the search is short and can miss the lowest arrangement, and the barriers have no image lowering or band bending", "the k-mesh is shifted to leave out the zone's centre, so states at a band's very edge aren't sampled; a negative barrier means that the Fermi level lies in the band, and its size is rough", "VASP supplied the band edges' small steps from the k-mesh to the true extrema, and the spin–orbit shift", "SiGe is an ordered crystal, which stands for the alloy with equal parts"], "electron_barrier_eV": 0.58, "hole_barrier_eV": 0.46, "hse06_band_gap_eV": 1.03, "interface_energy_J_per_m2": 0.6, "interface_energy_with_no_reservoir_J_per_m2": 0.65, "values_are": "means over the cells", "cells_without_a_result": 0, "barrier_standard_error_eV": 0.07, "barrier_standard_error_is": "from the 0.14 eV by which such a contact's cells usually scatter", "chemical_potentials_against_the_elements_eV": {"Si": 0.01, "Ge": 0.01, "Mg": -0.14, "In": -0.14}, "cells": [{"contact_face": "(001)", "contact_strains_percent": [-3.6, -3.6], "area_angstrom2": 76.9, "formula": "Ge47In24Mg30Si40", "electron_barrier_eV": 0.63, "hole_barrier_eV": 0.41, "interface_energy_J_per_m2": 0.48, "k_mesh": [4, 4, 1], "largest_force_eV_per_angstrom": 0.056, "relaxation_settled": true, "thickest_mixed_layer_angstrom": 0.0, "contact_atoms": 54, "contact_atoms_over_3.6_angstrom_from_the_semiconductors": 38, "structure_from_the_learned_potential": {"lattice_angstrom": [[3.921, 7.841, 0.0], [-7.841, 3.921, 0.0], [-2.634, -1.517, 39.741]], "species": ["In", "In", "In", "In", "In", "In", "In", "In", "Mg", "Mg", "Mg", "Mg", "Mg", "Mg", "Mg", "Ge", "Ge", "Ge", "Ge", "Ge", "Ge", "Si", "Si", "Si", "Si", "Si", "Ge", "Ge", "Ge", "Ge", "Ge", "Si", "Si", "Si", "Si", "Si", "Ge", "Ge", "Ge", "Ge", "Ge", "Si", "Si", "Si", "Si", "Si", "Ge", "Ge", "Ge", "Ge", "Ge", "Si", "Si", "Si", "Si", "Si", "Ge", "Ge", "Ge", "Ge", "Ge", "Si", "Si", "Si", "Si", "Si", "Ge", "Ge", "Ge", "Ge", "Ge", "Si", "Si", "Si", "Si", "Si", "Ge", "Ge", "Ge", "Ge", "Ge", "Si", "Si", "Si", "Si", "Si", "Ge", "Ge", "Ge", "Ge", "Ge", "Si", "Si", "Si", "Si", "Si", "Ge", "Ge", "Ge", "Ge", "Ge", "Ge", "Mg", "Mg", "Mg", "Mg", "Mg", "Mg", "Mg", "In", "In", "In", "In", "In", "In", "In", "In", "Mg", "Mg", "Mg", "Mg", "Mg", "Mg", "Mg", "Mg", "In", "In", "In", "In", "In", "In", "In", "In", "Mg", "Mg", "Mg", "Mg", "Mg", "Mg", "Mg", "Mg"], "cartesian_positions_angstrom": [[-5.059, 8.374, -14.873], [-3.159, 2.519, -14.749], [-4.098, 5.389, -14.75], [-1.217, 6.423, -14.71], [1.739, 7.351, -14.704], [-2.103, 9.456, -14.68], [-7.059, 4.462, -14.684], [-0.203, 3.563, -14.662], [-3.253, 7.639, -12.679], [-1.37, 1.433, -12.603], [-5.966, 6.273, -12.508], [-0.21, 8.011, -12.346], [1.958, 5.627, -12.274], [-3.053, 4.318, -12.056], [-2.572, 10.992, -11.885], [-0.287, 3.882, -11.764], [-3.924, 2.175, -10.618], [-0.041, 6.042, -10.452], [0.06, 1.684, -10.388], [-3.924, 9.146, -10.349], [-3.926, 6.434, -10.35], [-1.896, 9.769, -9.09], [-2.004, 1.956, -9.116], [1.934, 5.809, -9.035], [-1.962, 5.946, -9.007], [-5.865, 5.929, -8.986], [1.969, 7.837, -7.689], [-5.87, 3.902, -7.671], [-1.975, 3.911, -7.681], [-1.901, 7.872, -7.588], [1.901, 3.927, -7.556], [0.048, 7.838, -6.229], [-3.923, 3.912, -6.262], [-3.914, 7.85, -6.247], [0.004, 0.005, -6.271], [-0.057, 3.924, -6.22], [-3.921, 1.96, -4.852], [-3.921, 5.881, -4.852], [-3.921, 9.802, -4.852], [0.0, 1.96, -4.852], [0.0, 5.881, -4.852], [1.96, 5.881, -3.465], [-1.96, 1.96, -3.465], [-1.96, 5.881, -3.465], [-1.96, 9.802, -3.465], [-5.881, 5.881, -3.465], [1.96, 7.841, -2.079], [-1.96, 3.921, -2.079], [-1.96, 7.841, -2.079], [-5.881, 3.921, -2.079], [1.96, 3.921, -2.079], [-3.921, 7.841, -0.693], [0.0, 0.0, -0.693], [0.0, 3.921, -0.693], [0.0, 7.841, -0.693], [-3.921, 3.921, -0.693], [-3.921, 9.802, 0.693], [0.0, 1.96, 0.693], [0.0, 5.881, 0.693], [-3.921, 1.96, 0.693], [-3.921, 5.881, 0.693], [-1.96, 5.881, 2.079], [-1.96, 9.802, 2.079], [-5.881, 5.881, 2.079], [1.96, 5.881, 2.079], [-1.96, 1.96, 2.079], [-1.96, 7.841, 3.465], [-5.881, 3.921, 3.465], [1.96, 3.921, 3.465], [1.96, 7.841, 3.465], [-1.96, 3.921, 3.465], [0.0, 3.921, 4.852], [0.0, 7.841, 4.852], [-3.921, 3.921, 4.852], [-3.921, 7.841, 4.852], [0.0, 0.0, 4.852], [0.008, 5.881, 6.25], [-3.916, 1.959, 6.233], [-3.935, 5.877, 6.253], [-3.927, 9.808, 6.24], [0.001, 1.952, 6.242], [-1.958, 9.848, 7.61], [-1.964, 5.88, 7.63], [-1.961, 1.904, 7.627], [-5.901, 5.884, 7.664], [1.97, 5.863, 7.663], [-1.978, 7.892, 8.96], [-1.931, 3.873, 8.966], [-5.907, 3.929, 9.066], [1.967, 7.804, 9.077], [-5.878, 7.833, 9.08], [-3.872, 3.929, 10.364], [-0.068, 7.832, 10.392], [-3.875, 7.852, 10.442], [-0.03, 3.915, 10.447], [-3.931, 11.714, 10.528], [-0.083, 9.823, 11.732], [-3.426, 5.858, 11.754], [-0.545, 5.899, 11.785], [0.212, 1.976, 11.894], [-4.123, 9.713, 11.966], [-2.013, 2.139, 13.172], [1.492, 5.053, 13.564], [-1.885, 10.366, 13.524], [-3.224, 7.722, 13.7], [3.245, 7.785, 13.706], [-5.603, 5.763, 13.72], [-1.973, 4.67, 13.807], [0.072, 7.839, 13.844], [0.139, 2.998, 15.958], [-2.763, 2.021, 15.995], [-6.716, 3.943, 16.046], [-4.829, 7.836, 16.118], [-1.796, 8.828, 16.11], [-3.809, 4.924, 16.143], [2.036, 6.799, 16.158], [-0.865, 5.897, 16.192], [-1.838, 3.929, 18.324], [-0.853, 0.992, 18.243], [-5.773, 5.887, 18.293], [-4.781, 2.954, 18.303], [0.129, 7.863, 18.322], [1.095, 4.897, 18.353], [-3.794, 9.816, 18.307], [-2.827, 6.88, 18.34], [-0.858, 5.9, 20.584], [0.12, 2.937, 20.528], [-4.778, 7.848, 20.56], [-3.805, 4.91, 20.562], [-2.815, 1.961, 20.556], [2.084, 6.874, 20.553], [-6.744, 3.931, 20.528], [-1.842, 8.827, 20.554], [-1.846, 3.936, 22.781], [-0.866, 0.973, 22.802], [-5.748, 5.896, 22.791], [-4.788, 2.948, 22.778], [0.111, 7.849, 22.841], [1.109, 4.928, 22.787], [-3.806, 9.822, 22.775], [-2.829, 6.872, 22.82]]}, "structure_relaxed_in_r2scan": {"lattice_angstrom": [[3.921, 7.841, 0.0], [-7.841, 3.921, 0.0], [-2.698, -1.481, 39.868]], "species": ["In", "In", "In", "In", "In", "In", "In", "In", "Mg", "Mg", "Mg", "Mg", "Mg", "Mg", "Mg", "Ge", "Ge", "Ge", "Ge", "Ge", "Ge", "Si", "Si", "Si", "Si", "Si", "Ge", "Ge", "Ge", "Ge", "Ge", "Si", "Si", "Si", "Si", "Si", "Ge", "Ge", "Ge", "Ge", "Ge", "Si", "Si", "Si", "Si", "Si", "Ge", "Ge", "Ge", "Ge", "Ge", "Si", "Si", "Si", "Si", "Si", "Ge", "Ge", "Ge", "Ge", "Ge", "Si", "Si", "Si", "Si", "Si", "Ge", "Ge", "Ge", "Ge", "Ge", "Si", "Si", "Si", "Si", "Si", "Ge", "Ge", "Ge", "Ge", "Ge", "Si", "Si", "Si", "Si", "Si", "Ge", "Ge", "Ge", "Ge", "Ge", "Si", "Si", "Si", "Si", "Si", "Ge", "Ge", "Ge", "Ge", "Ge", "Ge", "Mg", "Mg", "Mg", "Mg", "Mg", "Mg", "Mg", "In", "In", "In", "In", "In", "In", "In", "In", "Mg", "Mg", "Mg", "Mg", "Mg", "Mg", "Mg", "Mg", "In", "In", "In", "In", "In", "In", "In", "In", "Mg", "Mg", "Mg", "Mg", "Mg", "Mg", "Mg", "Mg"], "cartesian_positions_angstrom": [[-5.024, 8.326, -14.859], [-3.122, 2.451, -14.722], [-4.022, 5.324, -14.737], [-1.171, 6.393, -14.708], [1.786, 7.284, -14.682], [-2.079, 9.436, -14.67], [-7.018, 4.441, -14.678], [-0.162, 3.545, -14.633], [-3.205, 7.603, -12.667], [-1.279, 1.39, -12.621], [-5.934, 6.261, -12.5], [-0.162, 8.027, -12.354], [1.966, 5.611, -12.239], [-3.03, 4.314, -12.037], [-2.551, 10.967, -11.883], [-0.267, 3.864, -11.731], [-3.958, 2.174, -10.595], [-0.065, 6.051, -10.448], [0.047, 1.666, -10.355], [-3.926, 9.146, -10.309], [-3.944, 6.476, -10.312], [-1.906, 9.772, -9.044], [-2.026, 1.968, -9.102], [1.911, 5.821, -9.017], [-1.969, 5.947, -8.988], [-5.877, 5.921, -8.96], [1.953, 7.847, -7.685], [-5.878, 3.903, -7.648], [-1.98, 3.918, -7.672], [-1.921, 7.868, -7.572], [1.893, 3.93, -7.559], [0.038, 7.834, -6.222], [-3.924, 3.911, -6.252], [-3.929, 7.849, -6.24], [-0.01, 0.01, -6.265], [-0.059, 3.925, -6.217], [-3.921, 1.96, -4.852], [-3.921, 5.881, -4.852], [-3.921, 9.802, -4.852], [0.0, 1.96, -4.852], [0.0, 5.881, -4.852], [1.96, 5.881, -3.465], [-1.96, 1.96, -3.465], [-1.96, 5.881, -3.465], [-1.96, 9.802, -3.465], [-5.881, 5.881, -3.465], [1.96, 7.841, -2.079], [-1.96, 3.921, -2.079], [-1.96, 7.841, -2.079], [-5.881, 3.921, -2.079], [1.96, 3.921, -2.079], [-3.921, 7.841, -0.693], [0.0, 0.0, -0.693], [0.0, 3.921, -0.693], [0.0, 7.841, -0.693], [-3.921, 3.921, -0.693], [-3.921, 9.802, 0.693], [0.0, 1.96, 0.693], [0.0, 5.881, 0.693], [-3.921, 1.96, 0.693], [-3.921, 5.881, 0.693], [-1.96, 5.881, 2.079], [-1.96, 9.802, 2.079], [-5.881, 5.881, 2.079], [1.96, 5.881, 2.079], [-1.96, 1.96, 2.079], [-1.96, 7.841, 3.465], [-5.881, 3.921, 3.465], [1.96, 3.921, 3.465], [1.96, 7.841, 3.465], [-1.96, 3.921, 3.465], [0.0, 3.921, 4.852], [0.0, 7.841, 4.852], [-3.921, 3.921, 4.852], [-3.921, 7.841, 4.852], [0.0, 0.0, 4.852], [0.015, 5.882, 6.243], [-3.913, 1.96, 6.225], [-3.935, 5.875, 6.248], [-3.924, 9.808, 6.234], [0.0, 1.951, 6.234], [-1.951, 9.845, 7.593], [-1.957, 5.878, 7.609], [-1.959, 1.904, 7.612], [-5.904, 5.875, 7.648], [1.977, 5.869, 7.648], [-1.971, 7.886, 8.932], [-1.929, 3.876, 8.946], [-5.898, 3.922, 9.053], [1.971, 7.808, 9.064], [-5.878, 7.831, 9.049], [-3.86, 3.91, 10.341], [-0.066, 7.836, 10.356], [-3.868, 7.837, 10.39], [-0.026, 3.905, 10.41], [-3.924, 11.716, 10.502], [-0.07, 9.81, 11.709], [-3.366, 5.846, 11.693], [-0.578, 5.9, 11.735], [0.25, 1.982, 11.866], [-4.146, 9.683, 11.917], [-1.98, 2.132, 13.122], [1.47, 5.011, 13.542], [-1.891, 10.371, 13.464], [-3.19, 7.7, 13.652], [3.241, 7.749, 13.635], [-5.579, 5.758, 13.703], [-1.958, 4.651, 13.807], [0.095, 7.825, 13.813], [0.156, 3.036, 15.938], [-2.743, 2.025, 15.954], [-6.733, 3.954, 15.986], [-4.764, 7.841, 16.091], [-1.781, 8.868, 16.074], [-3.808, 4.91, 16.12], [2.056, 6.783, 16.121], [-0.868, 5.927, 16.175], [-1.841, 3.949, 18.332], [-0.857, 1.007, 18.226], [-5.773, 5.912, 18.297], [-4.793, 2.976, 18.312], [0.131, 7.883, 18.321], [1.087, 4.925, 18.362], [-3.796, 9.828, 18.309], [-2.816, 6.896, 18.361], [-0.86, 5.943, 20.649], [0.088, 2.965, 20.591], [-4.807, 7.883, 20.629], [-3.83, 4.938, 20.624], [-2.833, 1.982, 20.606], [2.068, 6.921, 20.597], [-6.769, 3.953, 20.584], [-1.85, 8.868, 20.627], [-1.865, 3.945, 22.893], [-0.884, 0.976, 22.905], [-5.767, 5.89, 22.907], [-4.814, 2.94, 22.887], [0.093, 7.846, 22.969], [1.098, 4.933, 22.907], [-3.82, 9.84, 22.888], [-2.848, 6.89, 22.931]]}}, {"contact_face": "(101)", "contact_strains_percent": [3.5, 1.9], "area_angstrom2": 92.2, "formula": "Ge54In29Mg31Si48", "electron_barrier_eV": 0.57, "hole_barrier_eV": 0.47, "interface_energy_J_per_m2": 0.64, "rough_electron_barriers_at_the_semiconductors_upper_and_lower_faces_from_the_field_in_its_middle_eV": [0.65, 0.48], "k_mesh": [6, 2, 1], "largest_force_eV_per_angstrom": 0.045, "relaxation_settled": true, "thickest_mixed_layer_angstrom": 0.3, "contact_atoms": 60, "contact_atoms_over_3.6_angstrom_from_the_semiconductors": 40, "structure_from_the_learned_potential": {"lattice_angstrom": [[3.921, 3.921, 0.0], [-11.762, 11.762, 0.0], [-3.307, 4.69, 38.919]], "species": ["In", "Mg", "Mg", "In", "Mg", "In", "In", "In", "Mg", "Mg", "Mg", "Mg", "In", "Mg", "In", "In", "In", "Mg", "Mg", "In", "Ge", "Ge", "Ge", "Ge", "Ge", "Ge", "Mg", "Si", "Si", "Si", "Si", "Si", "Si", "Ge", "Ge", "Ge", "Ge", "Ge", "Ge", "Si", "Si", "Si", "Si", "Si", "Si", "Ge", "Ge", "Ge", "Ge", "Ge", "Ge", "Si", "Si", "Si", "Si", "Si", "Si", "Ge", "Ge", "Ge", "Ge", "Ge", "Ge", "Si", "Si", "Si", "Si", "Si", "Si", "Ge", "Ge", "Ge", "Ge", "Ge", "Ge", "Si", "Si", "Si", "Si", "Si", "Si", "Ge", "Ge", "Ge", "Ge", "Ge", "Ge", "Si", "Si", "Si", "Si", "Si", "Si", "Ge", "Ge", "Ge", "Ge", "Ge", "Ge", "Si", "Si", "Si", "Si", "Si", "Si", "Ge", "Ge", "Ge", "Ge", "Ge", "Ge", "Si", "Si", "Si", "Si", "Si", "Si", "Ge", "Ge", "Ge", "Ge", "Ge", "Ge", "Mg", "Mg", "Mg", "In", "In", "In", "In", "Mg", "Mg", "In", "Mg", "Mg", "In", "Mg", "Mg", "In", "In", "Mg", "In", "In", "In", "In", "In", "In", "Mg", "Mg", "Mg", "Mg", "Mg", "In", "In", "In", "In", "In", "Mg", "Mg", "Mg", "Mg", "Mg"], "cartesian_positions_angstrom": [[-1.516, 8.443, -15.232], [-4.672, 7.604, -15.233], [-0.012, 2.898, -15.216], [0.762, 5.988, -15.175], [-2.321, 5.285, -15.206], [-3.834, 10.72, -15.142], [3.2, 3.757, -15.152], [-6.216, 13.212, -15.121], [-6.996, 10.108, -15.117], [-9.282, 12.433, -15.088], [-3.76, 3.856, -12.784], [-4.525, 12.421, -12.771], [-2.935, 7.034, -12.786], [-10.793, 11.156, -12.684], [-5.319, 9.234, -12.727], [-0.686, 4.573, -12.635], [1.635, 2.457, -12.652], [-1.535, 1.603, -12.604], [-6.003, 6.137, -12.523], [-7.672, 11.856, -12.312], [-3.969, 10.736, -10.512], [-3.928, 5.31, -10.508], [0.02, 6.251, -10.488], [-7.917, 9.638, -10.399], [0.069, 1.197, -10.416], [-7.806, 14.146, -10.337], [-3.936, 8.011, -10.096], [-5.903, 5.926, -9.158], [-5.885, 9.898, -9.108], [-1.955, 5.855, -9.123], [1.988, 5.804, -9.127], [-9.809, 13.684, -9.048], [-9.806, 9.845, -8.94], [-1.903, 3.878, -7.702], [-1.998, 7.843, -7.67], [-5.839, 7.884, -7.662], [1.89, 3.9, -7.65], [-5.918, 11.781, -7.599], [-9.75, 11.788, -7.571], [-7.835, 7.844, -6.268], [-7.831, 11.764, -6.188], [0.02, 7.838, -6.3], [-3.916, 7.844, -6.232], [-0.023, 0.003, -6.268], [-0.019, 3.918, -6.228], [-7.841, 9.802, -4.852], [-7.841, 13.722, -4.852], [-3.921, 5.881, -4.852], [-3.921, 9.802, -4.852], [0.0, 1.96, -4.852], [0.0, 5.881, -4.852], [-5.881, 5.881, -3.465], [-5.881, 9.802, -3.465], [1.96, 5.881, -3.465], [-1.96, 5.881, -3.465], [-9.802, 9.802, -3.465], [1.96, 1.96, -3.465], [-5.881, 7.841, -2.079], [-5.881, 11.762, -2.079], [-1.96, 3.921, -2.079], [-1.96, 7.841, -2.079], [-9.802, 11.762, -2.079], [1.96, 3.921, -2.079], [0.0, 7.841, -0.693], [-3.921, 7.841, -0.693], [0.0, 0.0, -0.693], [0.0, 3.921, -0.693], [-3.921, 11.762, -0.693], [-7.841, 11.762, -0.693], [-3.921, 5.881, 0.693], [-3.921, 9.802, 0.693], [0.0, 1.96, 0.693], [0.0, 5.881, 0.693], [-7.841, 9.802, 0.693], [-7.841, 13.722, 0.693], [1.96, 5.881, 2.079], [-1.96, 5.881, 2.079], [-9.802, 9.802, 2.079], [1.96, 1.96, 2.079], [-5.881, 5.881, 2.079], [-5.881, 9.802, 2.079], [-1.96, 3.921, 3.465], [-1.96, 7.841, 3.465], [-9.802, 11.762, 3.465], [1.96, 3.921, 3.465], [-5.881, 7.841, 3.465], [-5.881, 11.762, 3.465], [0.0, 0.0, 4.852], [0.0, 3.921, 4.852], [-3.921, 11.762, 4.852], [-7.841, 11.762, 4.852], [0.0, 7.841, 4.852], [-3.921, 7.841, 4.852], [-0.019, 1.967, 6.249], [0.011, 5.871, 6.253], [-7.866, 9.801, 6.23], [-7.832, 13.73, 6.248], [-3.929, 5.871, 6.252], [-3.893, 9.8, 6.233], [-5.881, 9.804, 7.557], [1.954, 2.023, 7.612], [-1.961, 5.805, 7.628], [-5.88, 13.717, 7.669], [-1.959, 9.794, 7.677], [1.956, 5.88, 7.683], [-9.795, 11.838, 8.964], [-1.966, 7.749, 8.985], [-5.894, 7.92, 9.006], [-5.873, 11.683, 9.015], [1.947, 3.933, 9.095], [-1.953, 3.892, 9.12], [-7.854, 11.76, 10.38], [-3.922, 7.845, 10.378], [0.051, 0.078, 10.41], [-7.842, 7.85, 10.447], [-0.061, 7.731, 10.461], [0.008, 3.914, 10.595], [-7.404, 13.751, 11.658], [-4.406, 5.855, 11.658], [-3.302, 9.778, 11.725], [-8.485, 9.835, 11.744], [0.108, 1.893, 12.008], [-0.094, 5.892, 12.094], [-1.862, 3.56, 13.16], [1.98, 4.563, 13.428], [-3.944, 11.74, 13.706], [-9.445, 13.344, 13.673], [-2.46, 6.404, 13.665], [-4.871, 8.658, 13.878], [-6.969, 10.972, 13.893], [-1.72, 9.388, 13.987], [-10.123, 10.213, 13.996], [-1.404, 2.368, 16.025], [-0.558, 5.478, 16.004], [1.711, 3.196, 16.185], [-3.653, 4.646, 16.116], [-7.741, 12.665, 16.303], [-3.0, 7.837, 16.291], [-10.865, 11.901, 16.276], [-8.364, 9.496, 16.331], [-5.249, 10.321, 16.396], [-6.118, 7.141, 16.375], [1.124, 4.969, 18.673], [-1.202, 7.223, 18.694], [-3.542, 9.576, 18.807], [-5.961, 12.046, 18.785], [-8.339, 14.401, 18.762], [-1.978, 4.136, 18.641], [-4.33, 6.4, 18.75], [-6.713, 8.866, 18.809], [-9.109, 11.255, 18.763], [0.284, 1.858, 18.723], [-0.272, 3.588, 21.26], [-2.58, 5.852, 21.241], [-4.993, 8.196, 21.24], [-7.353, 10.6, 21.23], [-9.732, 13.012, 21.259], [0.536, 6.693, 21.224], [-1.82, 8.984, 21.262], [-4.214, 11.354, 21.236], [-6.588, 13.778, 21.24], [2.855, 4.383, 21.278]]}, "structure_relaxed_in_r2scan": {"lattice_angstrom": [[3.921, 3.921, 0.0], [-11.762, 11.762, 0.0], [-3.295, 4.582, 39.249]], "species": ["In", "Mg", "Mg", "In", "Mg", "In", "In", "In", "Mg", "Mg", "Mg", "Mg", "In", "Mg", "In", "In", "In", "Mg", "Mg", "In", "Ge", "Ge", "Ge", "Ge", "Ge", "Ge", "Mg", "Si", "Si", "Si", "Si", "Si", "Si", "Ge", "Ge", "Ge", "Ge", "Ge", "Ge", "Si", "Si", "Si", "Si", "Si", "Si", "Ge", "Ge", "Ge", "Ge", "Ge", "Ge", "Si", "Si", "Si", "Si", "Si", "Si", "Ge", "Ge", "Ge", "Ge", "Ge", "Ge", "Si", "Si", "Si", "Si", "Si", "Si", "Ge", "Ge", "Ge", "Ge", "Ge", "Ge", "Si", "Si", "Si", "Si", "Si", "Si", "Ge", "Ge", "Ge", "Ge", "Ge", "Ge", "Si", "Si", "Si", "Si", "Si", "Si", "Ge", "Ge", "Ge", "Ge", "Ge", "Ge", "Si", "Si", "Si", "Si", "Si", "Si", "Ge", "Ge", "Ge", "Ge", "Ge", "Ge", "Si", "Si", "Si", "Si", "Si", "Si", "Ge", "Ge", "Ge", "Ge", "Ge", "Ge", "Mg", "Mg", "Mg", "In", "In", "In", "In", "Mg", "Mg", "In", "Mg", "Mg", "In", "Mg", "Mg", "In", "In", "Mg", "In", "In", "In", "In", "In", "In", "Mg", "Mg", "Mg", "Mg", "Mg", "In", "In", "In", "In", "In", "Mg", "Mg", "Mg", "Mg", "Mg"], "cartesian_positions_angstrom": [[-1.473, 8.526, -15.358], [-4.628, 7.674, -15.328], [0.044, 2.994, -15.324], [0.782, 6.091, -15.271], [-2.272, 5.357, -15.339], [-3.75, 10.747, -15.232], [3.316, 3.817, -15.254], [-6.189, 13.322, -15.179], [-6.925, 10.179, -15.156], [-9.253, 12.493, -15.186], [-3.686, 3.916, -12.821], [-4.583, 12.348, -12.771], [-2.886, 7.028, -12.81], [-10.681, 11.179, -12.649], [-5.37, 9.225, -12.676], [-0.623, 4.641, -12.632], [1.674, 2.476, -12.621], [-1.464, 1.611, -12.637], [-5.963, 6.15, -12.476], [-7.65, 11.858, -12.265], [-3.976, 10.674, -10.408], [-3.948, 5.162, -10.427], [0.014, 6.302, -10.413], [-7.908, 9.49, -10.371], [0.045, 1.194, -10.366], [-7.824, 14.212, -10.302], [-3.934, 7.922, -10.143], [-5.908, 5.879, -9.093], [-5.908, 9.852, -9.061], [-1.971, 5.84, -9.087], [1.987, 5.822, -9.068], [-9.818, 13.682, -9.026], [-9.811, 9.811, -8.937], [-1.898, 3.886, -7.661], [-2.013, 7.817, -7.634], [-5.854, 7.851, -7.64], [1.889, 3.893, -7.635], [-5.945, 11.756, -7.586], [-9.751, 11.768, -7.575], [-7.858, 7.841, -6.262], [-7.846, 11.76, -6.174], [0.018, 7.836, -6.288], [-3.93, 7.839, -6.211], [-0.018, -0.0, -6.269], [-0.01, 3.918, -6.206], [-7.841, 9.802, -4.852], [-7.841, 13.722, -4.852], [-3.921, 5.881, -4.852], [-3.921, 9.802, -4.852], [0.0, 1.96, -4.852], [0.0, 5.881, -4.852], [-5.881, 5.881, -3.465], [-5.881, 9.802, -3.465], [1.96, 5.881, -3.465], [-1.96, 5.881, -3.465], [-9.802, 9.802, -3.465], [1.96, 1.96, -3.465], [-5.881, 7.841, -2.079], [-5.881, 11.762, -2.079], [-1.96, 3.921, -2.079], [-1.96, 7.841, -2.079], [-9.802, 11.762, -2.079], [1.96, 3.921, -2.079], [0.0, 7.841, -0.693], [-3.921, 7.841, -0.693], [0.0, 0.0, -0.693], [0.0, 3.921, -0.693], [-3.921, 11.762, -0.693], [-7.841, 11.762, -0.693], [-3.921, 5.881, 0.693], [-3.921, 9.802, 0.693], [0.0, 1.96, 0.693], [0.0, 5.881, 0.693], [-7.841, 9.802, 0.693], [-7.841, 13.722, 0.693], [1.96, 5.881, 2.079], [-1.96, 5.881, 2.079], [-9.802, 9.802, 2.079], [1.96, 1.96, 2.079], [-5.881, 5.881, 2.079], [-5.881, 9.802, 2.079], [-1.96, 3.921, 3.465], [-1.96, 7.841, 3.465], [-9.802, 11.762, 3.465], [1.96, 3.921, 3.465], [-5.881, 7.841, 3.465], [-5.881, 11.762, 3.465], [0.0, 0.0, 4.852], [0.0, 3.921, 4.852], [-3.921, 11.762, 4.852], [-7.841, 11.762, 4.852], [0.0, 7.841, 4.852], [-3.921, 7.841, 4.852], [-0.023, 1.97, 6.237], [0.012, 5.873, 6.243], [-7.871, 9.804, 6.216], [-7.828, 13.733, 6.236], [-3.931, 5.874, 6.242], [-3.884, 9.804, 6.22], [-5.878, 9.821, 7.516], [1.954, 2.038, 7.578], [-1.96, 5.81, 7.602], [-5.879, 13.734, 7.652], [-1.956, 9.808, 7.662], [1.955, 5.888, 7.665], [-9.798, 11.863, 8.927], [-1.957, 7.758, 8.947], [-5.889, 7.953, 8.963], [-5.868, 11.692, 8.972], [1.946, 3.938, 9.064], [-1.951, 3.904, 9.094], [-7.849, 11.792, 10.32], [-3.913, 7.88, 10.318], [0.053, 0.092, 10.363], [-7.834, 7.874, 10.384], [-0.064, 7.759, 10.421], [0.008, 3.918, 10.548], [-7.336, 13.766, 11.587], [-4.458, 5.905, 11.574], [-3.242, 9.808, 11.64], [-8.507, 9.872, 11.655], [0.126, 1.908, 11.962], [-0.068, 5.901, 12.034], [-1.864, 3.508, 13.213], [2.023, 4.54, 13.421], [-3.973, 11.748, 13.627], [-9.392, 13.366, 13.632], [-2.474, 6.374, 13.581], [-4.85, 8.67, 13.76], [-6.997, 10.98, 13.82], [-1.704, 9.31, 13.938], [-10.144, 10.297, 13.961], [-1.4, 2.302, 16.054], [-0.554, 5.428, 16.028], [1.698, 3.133, 16.195], [-3.606, 4.599, 16.095], [-7.745, 12.61, 16.297], [-3.008, 7.773, 16.297], [-10.848, 11.824, 16.364], [-8.384, 9.495, 16.345], [-5.293, 10.29, 16.405], [-6.162, 7.121, 16.348], [1.099, 4.934, 18.762], [-1.25, 7.203, 18.816], [-3.522, 9.561, 18.872], [-5.973, 12.022, 18.849], [-8.322, 14.346, 18.847], [-1.995, 4.087, 18.718], [-4.357, 6.392, 18.841], [-6.743, 8.864, 18.883], [-9.082, 11.239, 18.888], [0.294, 1.822, 18.838], [-0.246, 3.556, 21.442], [-2.589, 5.879, 21.38], [-4.955, 8.245, 21.345], [-7.322, 10.574, 21.407], [-9.733, 13.045, 21.438], [0.551, 6.666, 21.369], [-1.791, 9.022, 21.411], [-4.199, 11.344, 21.352], [-6.57, 13.742, 21.387], [2.876, 4.369, 21.438]]}}, {"contact_face": "(110)", "contact_strains_percent": [-0.1, -3.6], "area_angstrom2": 76.9, "formula": "Ge45In22Mg25Si40", "electron_barrier_eV": 0.49, "hole_barrier_eV": 0.54, "interface_energy_J_per_m2": 0.64, "rough_electron_barriers_at_the_semiconductors_upper_and_lower_faces_from_the_field_in_its_middle_eV": [0.61, 0.38], "k_mesh": [4, 4, 1], "largest_force_eV_per_angstrom": 0.04, "relaxation_settled": true, "thickest_mixed_layer_angstrom": 0.5, "contact_atoms": 47, "contact_atoms_over_3.6_angstrom_from_the_semiconductors": 31, "structure_from_the_learned_potential": {"lattice_angstrom": [[3.921, 7.841, 0.0], [-7.841, 3.921, 0.0], [-0.032, -0.028, 37.703]], "species": ["In", "In", "In", "Mg", "Mg", "Mg", "Mg", "In", "In", "In", "In", "Mg", "Mg", "Mg", "In", "Mg", "Ge", "Ge", "Ge", "Ge", "Ge", "Mg", "Si", "Si", "Si", "Si", "Si", "Ge", "Ge", "Ge", "Ge", "Ge", "Si", "Si", "Si", "Si", "Si", "Ge", "Ge", "Ge", "Ge", "Ge", "Si", "Si", "Si", "Si", "Si", "Ge", "Ge", "Ge", "Ge", "Ge", "Si", "Si", "Si", "Si", "Si", "Ge", "Ge", "Ge", "Ge", "Ge", "Si", "Si", "Si", "Si", "Si", "Ge", "Ge", "Ge", "Ge", "Ge", "Si", "Si", "Si", "Si", "Si", "Ge", "Ge", "Ge", "Ge", "Ge", "Si", "Si", "Si", "Si", "Si", "Ge", "Ge", "Ge", "Ge", "Ge", "Si", "Si", "Si", "Si", "Si", "Ge", "Ge", "Ge", "Ge", "Ge", "Mg", "Mg", "In", "Mg", "In", "Mg", "Mg", "In", "Mg", "In", "In", "Mg", "Mg", "In", "In", "In", "In", "In", "Mg", "Mg", "Mg", "Mg", "In", "In", "In", "In", "Mg", "Mg", "Mg", "Mg"], "cartesian_positions_angstrom": [[-3.859, 11.783, -15.154], [-3.828, 1.99, -15.119], [-5.748, 7.84, -15.042], [-0.889, 2.974, -15.095], [-4.763, 4.965, -15.088], [-2.785, 8.776, -15.059], [0.998, 6.873, -15.036], [-1.877, 5.888, -14.961], [-5.864, 3.034, -12.982], [-1.802, 0.991, -12.93], [0.053, 4.882, -12.849], [-4.811, 9.733, -12.852], [-6.702, 5.964, -12.777], [-2.921, 3.842, -12.726], [-3.698, 6.908, -12.679], [-0.771, 8.145, -12.419], [-3.905, 2.415, -10.483], [-0.027, 1.093, -10.48], [-0.029, 6.367, -10.465], [-3.858, 5.252, -10.43], [-3.918, 10.299, -10.411], [0.038, 3.724, -10.062], [-5.856, 5.725, -9.116], [-1.96, 1.922, -9.079], [1.945, 5.997, -9.066], [-1.95, 9.893, -9.065], [-1.949, 5.84, -9.06], [-5.869, 7.83, -7.749], [-1.99, 7.861, -7.714], [-1.894, 3.898, -7.615], [1.902, 7.868, -7.571], [-5.875, 3.909, -7.55], [-0.068, 7.848, -6.24], [-3.886, 3.917, -6.234], [-3.927, 7.844, -6.286], [-0.024, 0.007, -6.223], [0.056, 3.912, -6.248], [-3.921, 1.96, -4.852], [-3.921, 5.881, -4.852], [-3.921, 9.802, -4.852], [0.0, 1.96, -4.852], [0.0, 5.881, -4.852], [1.96, 5.881, -3.465], [-1.96, 1.96, -3.465], [-1.96, 5.881, -3.465], [-1.96, 9.802, -3.465], [-5.881, 5.881, -3.465], [1.96, 7.841, -2.079], [-1.96, 3.921, -2.079], [-1.96, 7.841, -2.079], [-5.881, 3.921, -2.079], [1.96, 3.921, -2.079], [-3.921, 7.841, -0.693], [0.0, 0.0, -0.693], [0.0, 3.921, -0.693], [0.0, 7.841, -0.693], [-3.921, 3.921, -0.693], [-3.921, 9.802, 0.693], [0.0, 1.96, 0.693], [0.0, 5.881, 0.693], [-3.921, 1.96, 0.693], [-3.921, 5.881, 0.693], [-1.96, 5.881, 2.079], [-1.96, 9.802, 2.079], [-5.881, 5.881, 2.079], [1.96, 5.881, 2.079], [-1.96, 1.96, 2.079], [-1.96, 7.841, 3.465], [-5.881, 3.921, 3.465], [1.96, 3.921, 3.465], [1.96, 7.841, 3.465], [-1.96, 3.921, 3.465], [0.0, 3.921, 4.852], [0.0, 7.841, 4.852], [-3.921, 3.921, 4.852], [-3.921, 7.841, 4.852], [0.0, 0.0, 4.852], [-0.003, 5.883, 6.257], [-3.933, 1.966, 6.247], [-3.913, 5.865, 6.241], [-3.914, 9.803, 6.247], [0.0, 1.961, 6.22], [-5.889, 5.822, 7.602], [-1.953, 1.999, 7.605], [1.969, 5.897, 7.641], [-1.966, 9.792, 7.665], [-1.969, 5.876, 7.665], [-5.848, 7.785, 8.929], [1.972, 7.911, 8.992], [-1.973, 7.833, 9.066], [-1.95, 3.909, 9.063], [-5.926, 3.905, 9.074], [0.097, 3.818, 10.375], [0.037, 7.864, 10.402], [-3.977, 7.865, 10.437], [-3.941, 3.93, 10.456], [3.846, 7.849, 10.52], [0.563, 5.803, 11.652], [-3.842, 5.923, 11.873], [-4.547, 9.798, 11.882], [-0.341, 9.8, 11.866], [0.112, 1.975, 11.952], [-5.7, 4.29, 13.014], [-5.8, 7.502, 13.19], [-2.05, 2.685, 13.331], [-2.448, 8.875, 13.39], [-1.668, 5.763, 13.478], [0.705, 7.71, 13.462], [-4.755, 9.922, 15.351], [-4.041, 6.905, 15.632], [0.937, 1.873, 15.636], [0.324, 4.814, 15.709], [-5.767, 2.939, 15.702], [-2.843, 4.069, 15.799], [-1.05, 7.68, 15.892], [1.942, 8.808, 15.835], [-1.892, 5.844, 18.079], [2.049, 3.888, 18.092], [-3.888, 1.955, 17.957], [0.066, -0.039, 17.926], [-0.885, 2.932, 18.016], [-4.871, 4.902, 17.993], [1.09, 6.789, 18.012], [-2.949, 8.834, 17.992], [0.068, 4.882, 20.363], [-3.84, 6.841, 20.32], [-1.913, 0.958, 20.306], [-5.814, 2.924, 20.34], [1.042, 1.93, 20.311], [-2.875, 3.906, 20.309], [3.008, 5.869, 20.351], [-0.915, 7.824, 20.3]]}, "structure_relaxed_in_r2scan": {"lattice_angstrom": [[3.921, 7.841, 0.0], [-7.841, 3.921, 0.0], [0.0, -0.041, 37.667]], "species": ["In", "In", "In", "Mg", "Mg", "Mg", "Mg", "In", "In", "In", "In", "Mg", "Mg", "Mg", "In", "Mg", "Ge", "Ge", "Ge", "Ge", "Ge", "Mg", "Si", "Si", "Si", "Si", "Si", "Ge", "Ge", "Ge", "Ge", "Ge", "Si", "Si", "Si", "Si", "Si", "Ge", "Ge", "Ge", "Ge", "Ge", "Si", "Si", "Si", "Si", "Si", "Ge", "Ge", "Ge", "Ge", "Ge", "Si", "Si", "Si", "Si", "Si", "Ge", "Ge", "Ge", "Ge", "Ge", "Si", "Si", "Si", "Si", "Si", "Ge", "Ge", "Ge", "Ge", "Ge", "Si", "Si", "Si", "Si", "Si", "Ge", "Ge", "Ge", "Ge", "Ge", "Si", "Si", "Si", "Si", "Si", "Ge", "Ge", "Ge", "Ge", "Ge", "Si", "Si", "Si", "Si", "Si", "Ge", "Ge", "Ge", "Ge", "Ge", "Mg", "Mg", "In", "Mg", "In", "Mg", "Mg", "In", "Mg", "In", "In", "Mg", "Mg", "In", "In", "In", "In", "In", "Mg", "Mg", "Mg", "Mg", "In", "In", "In", "In", "Mg", "Mg", "Mg", "Mg"], "cartesian_positions_angstrom": [[-3.887, 11.797, -15.135], [-3.837, 2.009, -15.146], [-5.746, 7.842, -14.967], [-0.897, 2.989, -15.046], [-4.762, 4.978, -15.056], [-2.787, 8.782, -15.008], [0.991, 6.873, -14.987], [-1.864, 5.908, -14.884], [-5.87, 3.034, -12.932], [-1.828, 1.019, -12.871], [0.054, 4.868, -12.815], [-4.818, 9.75, -12.822], [-6.719, 5.953, -12.756], [-2.922, 3.851, -12.73], [-3.692, 6.925, -12.675], [-0.794, 8.134, -12.424], [-3.905, 2.443, -10.481], [-0.028, 1.103, -10.45], [-0.018, 6.415, -10.458], [-3.876, 5.236, -10.428], [-3.915, 10.31, -10.394], [0.038, 3.76, -9.997], [-5.848, 5.723, -9.09], [-1.975, 1.907, -9.077], [1.95, 5.968, -9.06], [-1.947, 9.871, -9.072], [-1.959, 5.848, -9.072], [-5.859, 7.822, -7.718], [-1.978, 7.85, -7.708], [-1.902, 3.899, -7.628], [1.912, 7.853, -7.576], [-5.875, 3.892, -7.556], [-0.056, 7.845, -6.238], [-3.889, 3.912, -6.234], [-3.909, 7.844, -6.276], [-0.02, 0.005, -6.222], [0.044, 3.911, -6.246], [-3.921, 1.96, -4.852], [-3.921, 5.881, -4.852], [-3.921, 9.802, -4.852], [0.0, 1.96, -4.852], [0.0, 5.881, -4.852], [1.96, 5.881, -3.465], [-1.96, 1.96, -3.465], [-1.96, 5.881, -3.465], [-1.96, 9.802, -3.465], [-5.881, 5.881, -3.465], [1.96, 7.841, -2.079], [-1.96, 3.921, -2.079], [-1.96, 7.841, -2.079], [-5.881, 3.921, -2.079], [1.96, 3.921, -2.079], [-3.921, 7.841, -0.693], [0.0, 0.0, -0.693], [0.0, 3.921, -0.693], [0.0, 7.841, -0.693], [-3.921, 3.921, -0.693], [-3.921, 9.802, 0.693], [0.0, 1.96, 0.693], [0.0, 5.881, 0.693], [-3.921, 1.96, 0.693], [-3.921, 5.881, 0.693], [-1.96, 5.881, 2.079], [-1.96, 9.802, 2.079], [-5.881, 5.881, 2.079], [1.96, 5.881, 2.079], [-1.96, 1.96, 2.079], [-1.96, 7.841, 3.465], [-5.881, 3.921, 3.465], [1.96, 3.921, 3.465], [1.96, 7.841, 3.465], [-1.96, 3.921, 3.465], [0.0, 3.921, 4.852], [0.0, 7.841, 4.852], [-3.921, 3.921, 4.852], [-3.921, 7.841, 4.852], [0.0, 0.0, 4.852], [-0.004, 5.884, 6.257], [-3.927, 1.968, 6.247], [-3.916, 5.864, 6.24], [-3.914, 9.804, 6.249], [0.004, 1.961, 6.218], [-5.889, 5.827, 7.606], [-1.942, 1.996, 7.601], [1.968, 5.891, 7.641], [-1.96, 9.803, 7.661], [-1.973, 5.877, 7.656], [-5.853, 7.787, 8.946], [1.978, 7.905, 8.989], [-1.985, 7.837, 9.05], [-1.941, 3.913, 9.055], [-5.915, 3.912, 9.085], [0.088, 3.818, 10.382], [0.027, 7.873, 10.365], [-3.972, 7.849, 10.433], [-3.915, 3.932, 10.447], [3.847, 7.863, 10.512], [0.559, 5.821, 11.627], [-3.828, 5.912, 11.886], [-4.566, 9.801, 11.873], [-0.357, 9.796, 11.844], [0.088, 1.979, 11.976], [-5.709, 4.272, 13.003], [-5.776, 7.476, 13.206], [-2.091, 2.7, 13.332], [-2.438, 8.892, 13.384], [-1.628, 5.793, 13.474], [0.725, 7.735, 13.43], [-4.777, 9.933, 15.291], [-4.049, 6.967, 15.688], [0.916, 1.878, 15.598], [0.331, 4.782, 15.692], [-5.798, 2.988, 15.707], [-2.829, 4.096, 15.758], [-1.053, 7.665, 15.859], [1.921, 8.813, 15.828], [-1.903, 5.867, 18.052], [2.053, 3.885, 18.1], [-3.907, 1.958, 17.917], [0.053, -0.029, 17.869], [-0.883, 2.931, 17.983], [-4.895, 4.891, 17.966], [1.103, 6.787, 17.985], [-2.961, 8.864, 17.959], [0.083, 4.875, 20.347], [-3.813, 6.833, 20.312], [-1.921, 0.953, 20.292], [-5.81, 2.927, 20.348], [1.042, 1.926, 20.306], [-2.86, 3.911, 20.3], [3.029, 5.861, 20.342], [-0.914, 7.821, 20.298]]}}, {"contact_face": "(101)", "contact_strains_percent": [5.5, -0.0], "area_angstrom2": 92.2, "formula": "Ge54In28Mg31Si48", "electron_barrier_eV": 0.62, "hole_barrier_eV": 0.42, "interface_energy_J_per_m2": 0.64, "k_mesh": [4, 4, 1], "largest_force_eV_per_angstrom": 0.04, "relaxation_settled": true, "thickest_mixed_layer_angstrom": 0.0, "contact_atoms": 59, "contact_atoms_over_3.6_angstrom_from_the_semiconductors": 40, "structure_from_the_learned_potential": {"lattice_angstrom": [[3.921, 7.841, 0.0], [-7.841, 7.841, 0.0], [-2.885, 0.485, 38.79]], "species": ["In", "In", "In", "Mg", "Mg", "Mg", "In", "Mg", "Mg", "In", "Mg", "Mg", "Mg", "Mg", "Mg", "In", "In", "In", "In", "Ge", "Ge", "Ge", "Ge", "Ge", "Ge", "Si", "Si", "Si", "Si", "Si", "Si", "Ge", "Ge", "Ge", "Ge", "Ge", "Ge", "Si", "Si", "Si", "Si", "Si", "Si", "Ge", "Ge", "Ge", "Ge", "Ge", "Ge", "Si", "Si", "Si", "Si", "Si", "Si", "Ge", "Ge", "Ge", "Ge", "Ge", "Ge", "Si", "Si", "Si", "Si", "Si", "Si", "Ge", "Ge", "Ge", "Ge", "Ge", "Ge", "Si", "Si", "Si", "Si", "Si", "Si", "Ge", "Ge", "Ge", "Ge", "Ge", "Ge", "Si", "Si", "Si", "Si", "Si", "Si", "Ge", "Ge", "Ge", "Ge", "Ge", "Ge", "Si", "Si", "Si", "Si", "Si", "Si", "Ge", "Ge", "Ge", "Ge", "Ge", "Ge", "Si", "Si", "Si", "Si", "Si", "Si", "Ge", "Ge", "Ge", "Ge", "Ge", "Ge", "In", "In", "Mg", "Mg", "In", "In", "Mg", "Mg", "Mg", "Mg", "Mg", "Mg", "Mg", "In", "In", "In", "Mg", "Mg", "In", "In", "In", "In", "In", "In", "In", "Mg", "Mg", "Mg", "Mg", "Mg", "In", "In", "In", "In", "In", "Mg", "Mg", "Mg", "Mg", "Mg"], "cartesian_positions_angstrom": [[-1.135, 1.098, -14.973], [-4.406, 13.593, -14.923], [-3.607, 10.476, -14.905], [-5.865, 8.2, -14.934], [0.373, 6.52, -14.856], [-0.27, 9.731, -14.831], [-2.834, 7.434, -14.803], [1.18, 3.437, -14.856], [-1.333, 12.876, -14.741], [-1.985, 4.265, -14.74], [-3.856, 15.46, -12.636], [-2.102, 9.371, -12.424], [-1.91, 5.989, -12.314], [-3.705, 12.225, -12.284], [-1.668, 2.407, -12.315], [-0.316, 11.795, -12.224], [0.538, 7.733, -12.227], [-4.702, 7.909, -12.17], [1.054, 3.643, -11.946], [-3.989, 10.12, -10.56], [0.017, 9.731, -10.444], [-3.99, 5.953, -10.433], [0.082, 5.682, -10.431], [0.016, 1.357, -10.355], [-3.916, 14.172, -10.329], [-2.023, 9.814, -9.114], [-1.957, 5.873, -9.097], [-5.86, 9.782, -9.058], [1.973, 9.75, -9.015], [1.972, 5.934, -8.987], [-5.891, 5.929, -8.984], [-1.962, 7.849, -7.688], [-1.951, 3.919, -7.666], [-1.971, 11.752, -7.658], [-5.886, 11.761, -7.66], [-5.82, 7.867, -7.585], [1.918, 7.847, -7.558], [0.012, 0.009, -6.243], [0.003, 3.925, -6.254], [-0.043, 7.848, -6.228], [-3.922, 3.917, -6.265], [-3.878, 7.843, -6.227], [-3.93, 11.753, -6.255], [0.0, 1.96, -4.852], [0.0, 5.881, -4.852], [0.0, 9.802, -4.852], [-3.921, 5.881, -4.852], [-3.921, 9.802, -4.852], [-3.921, 13.722, -4.852], [-1.96, 13.722, -3.465], [-5.881, 9.802, -3.465], [1.96, 5.881, -3.465], [1.96, 9.802, -3.465], [-1.96, 5.881, -3.465], [-1.96, 9.802, -3.465], [-5.881, 7.841, -2.079], [1.96, 3.921, -2.079], [1.96, 7.841, -2.079], [-1.96, 3.921, -2.079], [-1.96, 7.841, -2.079], [-1.96, 11.762, -2.079], [-3.921, 3.921, -0.693], [-3.921, 7.841, -0.693], [-3.921, 11.762, -0.693], [0.0, 0.0, -0.693], [0.0, 3.921, -0.693], [0.0, 7.841, -0.693], [-3.921, 5.881, 0.693], [-3.921, 9.802, 0.693], [-3.921, 13.722, 0.693], [0.0, 1.96, 0.693], [0.0, 5.881, 0.693], [0.0, 9.802, 0.693], [1.96, 9.802, 2.079], [-1.96, 5.881, 2.079], [-1.96, 9.802, 2.079], [-5.881, 5.881, 2.079], [-5.881, 9.802, 2.079], [1.96, 5.881, 2.079], [-1.96, 3.921, 3.465], [-1.96, 7.841, 3.465], [-1.96, 11.762, 3.465], [-5.881, 7.841, 3.465], [1.96, 3.921, 3.465], [1.96, 7.841, 3.465], [0.0, 0.0, 4.852], [0.0, 3.921, 4.852], [0.0, 7.841, 4.852], [-3.921, 3.921, 4.852], [-3.921, 7.841, 4.852], [-3.921, 11.762, 4.852], [-0.014, 1.968, 6.247], [-0.01, 5.89, 6.251], [0.002, 9.791, 6.25], [-3.906, 5.871, 6.248], [-3.925, 9.8, 6.224], [-3.914, 13.721, 6.224], [-1.96, 13.652, 7.611], [-5.88, 9.852, 7.61], [1.971, 5.94, 7.609], [-1.977, 9.739, 7.619], [1.954, 9.793, 7.669], [-1.962, 5.889, 7.68], [-5.876, 7.827, 8.877], [1.984, 4.012, 8.994], [-1.983, 11.658, 9.017], [-1.971, 3.915, 9.053], [1.962, 7.836, 9.093], [-1.973, 7.846, 9.11], [-7.74, 7.825, 10.367], [-4.035, 7.831, 10.4], [0.035, 3.983, 10.398], [-0.039, 11.701, 10.434], [-3.931, 11.75, 10.458], [0.001, 7.852, 10.533], [0.515, 1.984, 11.637], [-4.439, 5.841, 11.71], [-4.611, 9.77, 11.762], [-3.312, 13.734, 11.764], [-0.164, 5.864, 11.868], [0.117, 9.823, 11.935], [-1.544, 2.117, 13.605], [-2.407, 5.635, 13.63], [-4.04, 11.714, 13.825], [-0.076, 7.804, 13.887], [2.956, 6.85, 14.0], [-3.15, 8.728, 14.005], [0.743, 4.599, 13.994], [-6.329, 9.322, 14.067], [-0.988, 10.919, 14.106], [-5.692, 6.198, 14.107], [-1.481, 3.97, 16.162], [-2.14, 7.118, 16.392], [-0.59, 0.894, 16.4], [-5.946, 11.13, 16.404], [-5.173, 8.004, 16.475], [0.224, 9.469, 16.443], [-2.902, 10.363, 16.513], [-3.73, 13.444, 16.511], [0.929, 6.347, 16.469], [-4.484, 4.852, 16.484], [-2.501, 12.125, 18.989], [-7.227, 7.409, 18.942], [-0.158, 2.728, 18.817], [-0.998, 5.792, 18.89], [-1.726, 8.952, 18.932], [2.193, 5.048, 18.972], [1.411, 8.172, 18.918], [-3.276, 3.481, 18.88], [-4.096, 6.64, 18.978], [-4.851, 9.779, 18.987], [-4.497, 11.552, 21.517], [2.549, 6.844, 21.459], [-2.115, 2.173, 21.37], [-2.911, 5.272, 21.417], [-3.708, 8.42, 21.495], [0.211, 4.478, 21.377], [-0.576, 7.628, 21.4], [-1.322, 10.802, 21.428], [-6.078, 6.059, 21.513], [-6.84, 9.202, 21.377]]}, "structure_relaxed_in_r2scan": {"lattice_angstrom": [[3.921, 7.841, 0.0], [-7.841, 7.841, 0.0], [-2.779, 0.49, 38.696]], "species": ["In", "In", "In", "Mg", "Mg", "Mg", "In", "Mg", "Mg", "In", "Mg", "Mg", "Mg", "Mg", "Mg", "In", "In", "In", "In", "Ge", "Ge", "Ge", "Ge", "Ge", "Ge", "Si", "Si", "Si", "Si", "Si", "Si", "Ge", "Ge", "Ge", "Ge", "Ge", "Ge", "Si", "Si", "Si", "Si", "Si", "Si", "Ge", "Ge", "Ge", "Ge", "Ge", "Ge", "Si", "Si", "Si", "Si", "Si", "Si", "Ge", "Ge", "Ge", "Ge", "Ge", "Ge", "Si", "Si", "Si", "Si", "Si", "Si", "Ge", "Ge", "Ge", "Ge", "Ge", "Ge", "Si", "Si", "Si", "Si", "Si", "Si", "Ge", "Ge", "Ge", "Ge", "Ge", "Ge", "Si", "Si", "Si", "Si", "Si", "Si", "Ge", "Ge", "Ge", "Ge", "Ge", "Ge", "Si", "Si", "Si", "Si", "Si", "Si", "Ge", "Ge", "Ge", "Ge", "Ge", "Ge", "Si", "Si", "Si", "Si", "Si", "Si", "Ge", "Ge", "Ge", "Ge", "Ge", "Ge", "In", "In", "Mg", "Mg", "In", "In", "Mg", "Mg", "Mg", "Mg", "Mg", "Mg", "Mg", "In", "In", "In", "Mg", "Mg", "In", "In", "In", "In", "In", "In", "In", "Mg", "Mg", "Mg", "Mg", "Mg", "In", "In", "In", "In", "In", "Mg", "Mg", "Mg", "Mg", "Mg"], "cartesian_positions_angstrom": [[-1.148, 1.085, -14.933], [-4.432, 13.588, -14.894], [-3.608, 10.462, -14.903], [-5.883, 8.212, -14.914], [0.358, 6.518, -14.829], [-0.283, 9.719, -14.805], [-2.883, 7.403, -14.801], [1.192, 3.432, -14.821], [-1.377, 12.865, -14.724], [-2.022, 4.252, -14.718], [-3.867, 15.451, -12.611], [-2.125, 9.354, -12.414], [-1.908, 5.974, -12.299], [-3.653, 12.256, -12.281], [-1.688, 2.409, -12.259], [-0.373, 11.803, -12.207], [0.492, 7.729, -12.227], [-4.732, 7.906, -12.174], [1.062, 3.63, -11.92], [-3.991, 10.13, -10.572], [0.018, 9.73, -10.443], [-3.957, 5.977, -10.43], [0.087, 5.674, -10.407], [-0.004, 1.326, -10.312], [-3.913, 14.21, -10.292], [-2.025, 9.824, -9.112], [-1.941, 5.866, -9.073], [-5.857, 9.781, -9.05], [1.964, 9.748, -8.992], [1.976, 5.925, -8.969], [-5.871, 5.93, -8.988], [-1.96, 7.855, -7.689], [-1.949, 3.914, -7.654], [-1.961, 11.76, -7.658], [-5.872, 11.755, -7.648], [-5.812, 7.865, -7.584], [1.913, 7.842, -7.551], [0.014, 0.006, -6.242], [0.006, 3.923, -6.252], [-0.045, 7.847, -6.222], [-3.918, 3.916, -6.259], [-3.874, 7.843, -6.224], [-3.915, 11.752, -6.25], [0.0, 1.96, -4.852], [0.0, 5.881, -4.852], [0.0, 9.802, -4.852], [-3.921, 5.881, -4.852], [-3.921, 9.802, -4.852], [-3.921, 13.722, -4.852], [-1.96, 13.722, -3.465], [-5.881, 9.802, -3.465], [1.96, 5.881, -3.465], [1.96, 9.802, -3.465], [-1.96, 5.881, -3.465], [-1.96, 9.802, -3.465], [-5.881, 7.841, -2.079], [1.96, 3.921, -2.079], [1.96, 7.841, -2.079], [-1.96, 3.921, -2.079], [-1.96, 7.841, -2.079], [-1.96, 11.762, -2.079], [-3.921, 3.921, -0.693], [-3.921, 7.841, -0.693], [-3.921, 11.762, -0.693], [0.0, 0.0, -0.693], [0.0, 3.921, -0.693], [0.0, 7.841, -0.693], [-3.921, 5.881, 0.693], [-3.921, 9.802, 0.693], [-3.921, 13.722, 0.693], [0.0, 1.96, 0.693], [0.0, 5.881, 0.693], [0.0, 9.802, 0.693], [1.96, 9.802, 2.079], [-1.96, 5.881, 2.079], [-1.96, 9.802, 2.079], [-5.881, 5.881, 2.079], [-5.881, 9.802, 2.079], [1.96, 5.881, 2.079], [-1.96, 3.921, 3.465], [-1.96, 7.841, 3.465], [-1.96, 11.762, 3.465], [-5.881, 7.841, 3.465], [1.96, 3.921, 3.465], [1.96, 7.841, 3.465], [0.0, 0.0, 4.852], [0.0, 3.921, 4.852], [0.0, 7.841, 4.852], [-3.921, 3.921, 4.852], [-3.921, 7.841, 4.852], [-3.921, 11.762, 4.852], [-0.021, 1.969, 6.247], [-0.016, 5.891, 6.251], [-0.002, 9.792, 6.249], [-3.909, 5.871, 6.251], [-3.929, 9.802, 6.227], [-3.918, 13.722, 6.226], [-1.966, 13.655, 7.612], [-5.886, 9.854, 7.605], [1.966, 5.94, 7.605], [-1.979, 9.749, 7.618], [1.944, 9.797, 7.667], [-1.964, 5.894, 7.682], [-5.884, 7.832, 8.873], [1.971, 4.013, 8.989], [-1.99, 11.666, 9.026], [-1.983, 3.92, 9.053], [1.951, 7.839, 9.087], [-1.974, 7.858, 9.109], [-7.749, 7.829, 10.352], [-4.041, 7.844, 10.384], [0.022, 3.976, 10.385], [-0.044, 11.723, 10.44], [-3.949, 11.759, 10.452], [-0.002, 7.859, 10.535], [0.524, 1.984, 11.619], [-4.463, 5.872, 11.709], [-4.64, 9.771, 11.742], [-3.32, 13.743, 11.747], [-0.187, 5.857, 11.856], [0.14, 9.838, 11.935], [-1.526, 2.15, 13.624], [-2.392, 5.623, 13.633], [-4.025, 11.704, 13.838], [-0.027, 7.788, 13.885], [3.025, 6.877, 14.01], [-3.153, 8.722, 13.986], [0.744, 4.631, 13.992], [-6.369, 9.296, 14.073], [-1.006, 10.884, 14.101], [-5.702, 6.16, 14.126], [-1.455, 3.965, 16.171], [-2.144, 7.103, 16.356], [-0.615, 0.908, 16.388], [-5.968, 11.111, 16.369], [-5.198, 7.993, 16.489], [0.205, 9.46, 16.447], [-2.905, 10.36, 16.492], [-3.76, 13.434, 16.51], [0.908, 6.307, 16.486], [-4.473, 4.849, 16.478], [-2.478, 12.143, 18.944], [-7.202, 7.443, 18.911], [-0.145, 2.727, 18.8], [-0.997, 5.771, 18.869], [-1.709, 8.955, 18.872], [2.193, 5.054, 18.954], [1.423, 8.168, 18.9], [-3.268, 3.478, 18.87], [-4.076, 6.626, 18.971], [-4.834, 9.782, 18.968], [-4.466, 11.547, 21.467], [2.565, 6.858, 21.428], [-2.086, 2.202, 21.339], [-2.857, 5.278, 21.389], [-3.692, 8.406, 21.48], [0.242, 4.49, 21.36], [-0.568, 7.625, 21.369], [-1.284, 10.792, 21.389], [-6.092, 6.054, 21.479], [-6.822, 9.218, 21.338]]}}], "notes_on_the_results": {"notes": ["the search could add or remove atoms at the chemical potentials given, as if from a reservoir, and the interface energy includes what that gained; had the two crystals been their only source, with pure elements left over, the same cells would give 0.65 J/m², or less if those elements reacted in turn"]}, "run_times": ["structure search with the learned potential PET-MAD, 4 runs (132 to 162 atoms): 444 to 719 s each on 16 vCPUs (AMD EPYC, Intel Xeon).", "r²SCAN relaxation in our DFT code, 4 runs (132 to 162 atoms): 145 to 212 s each on 16 vCPUs (AMD EPYC, Intel Xeon).", "r²SCAN single point in our DFT code (141 atoms): 719 s on 16 vCPUs (AMD EPYC).", "r²SCAN single point in our DFT code, 2 runs (132 to 162 atoms): 183 to 224 s each on 16 vCPUs (AMD EPYC).", "r²SCAN single point in our DFT code (161 atoms): 185 s on 60 vCPUs (AMD EPYC)."]}